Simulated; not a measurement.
{"formula": "Ba2CaPd3O6", "space_group": "Fmmm", "property": "lattice thermal conductivity", "of": {"temperature_K": 300}, "method": {"name": "the phonons' Boltzmann equation with three-phonon, four-phonon and isotope scattering, and wave-like tunnelling between branches, on forces from r²SCAN", "program": "The DFT code, phono3py 4.13 and FourPhonon 1.3, with our own scripts for the force constants", "known_error": "In our test of r²SCAN near 300 K on 44 crystals that are bonded in three dimensions, it lay typically 13% above single crystals' measured values and 50% above polycrystals', and one in ten was off by a factor of 2. Our tests had no runs at half the displacements."}, "notes": ["The conductivity is a mean over directions, for the perfect lattice as it is at 0 K, whether or not that survives to this temperature.", "The force constants were fitted to the forces in 58 randomly displaced supercells, with Born charges found by perturbation theory with r²SCAN.", "The strongest bonds set the cubic forces' share, which says little of a loosely held atom.", "The carriers' medians are weighted by the heat that each mode carries, and that of the free path needn't be the product of the other two. These medians follow whichever modes still carry the heat, so more scattering can raise them.", "The carriers' speed along a direction is only its part that way, and the figures that name no direction are of the mean.", "Branches are counted from the lowest at each wavevector.", "The phonons' mesh has 300 wavevectors, and a listed mode's share of the heat is that of all its equivalent wavevectors together. The modes nearest Γ also stand for the longer waves that the mesh misses, so their shares, and those of the lowest frequencies, depend on the mesh.", "Tunnelling between branches is in the conductivity, and is left out of the shares of the heat and of the medians.", "The grains' walls are taken to scatter every phonon. The values by axis within one grain have the bulk crystal's tunnelling.", "An element's sites are numbered in the order in which the structure lists them.", "Wavevectors q are in the reciprocal axes of the conventional cell.", "The remaining notes are on the crystal's structure and ground state.", "In our tests on compounds of Rh, Ir, Pd, Pt or Au with oxygen or a halogen, the gap in r²SCAN was typically 30 to 50% narrower than HSE06's, which may itself be too wide."], "values": {"conductivity_W_per_m_K": 1.5, "conductivity_by_axis_W_per_m_K": {"a": 2.3, "b": 0.76, "c": 1.4}, "isotopically_pure_conductivity_W_per_m_K": 1.5, "conductivity_in_100_nm_grains_W_per_m_K": 1.4, "conductivity_by_axis_within_one_100_nm_grain_W_per_m_K": {"a": 2.1, "b": 0.68, "c": 1.4}, "frequency_below_which_heat_is_carried_in_100_nm_grains_cm-1": {"50%": 155, "90%": 265}, "percent_of_heat_by_the_lowest_three_branches_in_100_nm_grains": 20, "lattice_thermal_diffusivity_mm2_per_s": 0.68, "isochoric_heat_capacity_MJ_per_m3_K": 2.19, "heat_carriers": {"median_free_path_nm": 5.3, "median_speed_km_per_s": 1.9, "median_lifetime_ps": 3.1, "percent_of_heat_capacity_that_carries_half_the_heat": 3.1}, "heat_carriers_along_the_best_direction": {"median_speed_km_per_s": 1.7, "median_lifetime_ps": 3.2, "percent_of_heat_capacity_that_carries_half_the_heat": 2.2}, "heat_carriers_along_the_worst_direction": {"median_speed_km_per_s": 1.6, "median_lifetime_ps": 3.1, "percent_of_heat_capacity_that_carries_half_the_heat": 0.3}, "frequency_below_which_heat_is_carried_cm-1": {"50%": 153, "90%": 259}, "percent_of_heat_by_frequency_cm-1": {"0 to 50": 24, "50 to 100": 11, "100 to 150": 11, "150 to 200": 36, "200 to 250": 5, "250 to 300": 6, "300 to 350": 0, "350 to 400": 1, "over 400": 5}, "percent_of_heat_by_branch": {"1": 6, "2": 11, "3": 6, "4": 3, "5": 2, "6": 1, "7 to 72": 73}, "modes_that_carry_the_most_heat": [{"branch": 2, "at": "q = (1/5, 1/5, 0)", "equivalent_wavevectors": 4, "frequency_cm-1": 25, "speed_km_per_s": 2.7, "lifetime_ps": 20, "percent_of_heat": 2.9}, {"branch": 2, "at": "q = (1/5, 1/5, 1/3)", "equivalent_wavevectors": 8, "frequency_cm-1": 27, "speed_km_per_s": 2.9, "lifetime_ps": 6.6, "percent_of_heat": 1.9}, {"branch": 3, "at": "q = (0, 1/5, 1/3)", "equivalent_wavevectors": 4, "frequency_cm-1": 24, "speed_km_per_s": 3.1, "lifetime_ps": 6.5, "percent_of_heat": 1.3}, {"branch": 25, "at": "q = (1/5, 2/5, 1/3)", "equivalent_wavevectors": 8, "frequency_cm-1": 180, "speed_km_per_s": 3.6, "lifetime_ps": 3.7, "percent_of_heat": 1.3}, {"branch": 25, "at": "q = (1/5, 1/5, 1/3)", "equivalent_wavevectors": 8, "frequency_cm-1": 180, "speed_km_per_s": 3.7, "lifetime_ps": 3.4, "percent_of_heat": 1.2}, {"branch": 25, "at": "q = (1/5, 3/5, 1/3)", "equivalent_wavevectors": 8, "frequency_cm-1": 180, "speed_km_per_s": 3.6, "lifetime_ps": 3.4, "percent_of_heat": 1.1}, {"branch": 25, "at": "q = (1/5, 4/5, 1/3)", "equivalent_wavevectors": 8, "frequency_cm-1": 180, "speed_km_per_s": 3.5, "lifetime_ps": 3.4, "percent_of_heat": 1.1}, {"branch": 25, "at": "q = (2/5, 2/5, 1/3)", "equivalent_wavevectors": 8, "frequency_cm-1": 156, "speed_km_per_s": 3.4, "lifetime_ps": 3.4, "percent_of_heat": 1.0}], "heat_capacity_weighted_anharmonic_linewidth_percent_of_frequency": 3.8, "cubic_forces_at_classical_thermal_displacements_percent_of_harmonic": 17, "four_phonon_percent_of_heat_carrying_phonons_scattering": 13, "tunnelling_percent_of_conductivity": 21}, "structure": {"cell": {"a": 8.768, "b": 11.472, "c": 15.015}, "sites": [["Ba", "8f", 0.25, 0.25, 0.25], ["Ba", "8h", 0, 0.2319, 0], ["Ca", "8i", 0, 0, 0.3291], ["Pd", "8g", 0.3257, 0, 0], ["Pd", "16n", 0.1584, 0, 0.1516], ["O", "16m", 0, 0.1175, 0.1947], ["O", "32p", 0.1875, 0.1171, 0.3986]], "relaxed_in": "r²SCAN", "starting_structure": "a measured one from the Crystallography Open Database"}, "ground_state": {"method": "r²SCAN", "program": "dft", "energy_above_hull_meV_per_atom": 0, "magnetic_order": "none"}, "notes_on_the_results": {"notes": ["Each supercell was also run at half its displacements. The harmonic constants were fitted to the combination of both sets of forces in which the quartic ones cancel.", "The conductivity along c may not be converged, since the mesh of phonons has no more wavevectors along c than the coarser one that checks it.", "The value along b is rough, since in the relaxation-time approximation it changes by 21% between a coarser mesh of phonons and this one.", "The conductivity would be 16% higher without four-phonon scattering, and 1% lower in the relaxation-time approximation.", "Our own correction for the longest sound waves, which phono3py's mesh samples poorly, gives 4% of the conductivity.", "Tunnelling isn't calculated again for the mean values without four-phonon scattering, with one isotope of each element and in grains, but is held at 0.31 W/(m K).", "By the fitted force constants, the lowest optical mode at Γ is 21 cm⁻¹, moving the atoms mostly along a, with 82% of its kinetic energy on Ba (80% on Ba2) and 11% on Pd; and the lowest mode of the waves that double the cell, at the zone-boundary point q = (0, 1, 0), is 10 cm⁻¹, moving the atoms mostly along a, with 99% of its kinetic energy on Ba (98% on Ba2). Under 40 cm⁻¹ the fit can be off by tens of cm⁻¹, and can hide a weak instability.", "A separate calculation of its harmonic spectrum, by frozen waves, found no imaginary mode at its own wavevectors."]}, "run_times": {"this_property": ["Drawing of randomly displaced supercells: 3 s on 4 vCPUs (AMD EPYC).", "r²SCAN single point, 62 runs: from 13 s (72 atoms, 4 k-points) to 75 s (120 atoms, 12 k-points) on 16 vCPUs (AMD EPYC), summing to 35 min.", "r²SCAN single point, 58 runs: from 46 s (72 atoms, 4 k-points) to 7.1 min (120 atoms, 6 k-points) on 4 vCPUs (Intel Xeon), summing to 2.9 h.", "r²SCAN DFPT permittivity and Born charges with their ground state (24 atoms, 45 k-points, further k-points of its own for the field's response): 39 s on 16 vCPUs (AMD EPYC).", "phono3py and FourPhonon, phonon Boltzmann transport with three-phonon scattering and randomly sampled four-phonon processes, after a fit of force constants to given forces (24 atoms, 300 three-phonon q-points): 7.9 min on 16 vCPUs (AMD EPYC).", "Together these used 23 vCPU-hours."]}}